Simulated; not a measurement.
{"formula": "YAuSn", "space_group": "F-43m", "property": "surface energy and band edges", "of": {"face": "(1 1 1)", "terminations": ["Sn, with Au at 0.97 Å beneath it as cut", "Y, with Au at 0.97 Å beneath it as cut"]}, "method": {"name": "r²SCAN on a slab", "program": "dft"}, "notes": ["The cut breaks 15.4 Y–Sn (3.35 Å), 5.1 Au–Sn (2.90 Å) and 5.1 Y–Au (2.90 Å) bonds per nm², for the two new faces together.", "The slab's two sides differ, so its energy and stress are their means, and any pair of numbers is in the order of the terminations.", "The slab is bare and stoichiometric. A learned potential (PET-OMat) chose its cut.", "The values leave out spin–orbit coupling.", "The remaining notes are on the crystal's structure and ground state.", "In an intermetallic compound, boride, carbide or silicide of a transition metal, the gap in r²SCAN can be too wide as well as too narrow.", "With spin–orbit coupling a gap in r²SCAN is usually too narrow, so it needn't be nearer the real one than the gap without."], "caution": "Some of these results are doubtful; see the notes after them.", "structure": {"cell": {"a": 6.697}, "sites": [["Y", "4a", 0, 0, 0], ["Au", "4c", 0.25, 0.25, 0.25], ["Sn", "4b", 0.5, 0.5, 0.5]], "relaxed_in": "r²SCAN", "starting_structure": "a calculated one from the Alexandria database", "slab": {"atoms": 18, "thickness_A": 23.2, "surface_cell": {"a": 4.74, "b": 4.74, "gamma": 120.0}}}, "values": {"mean_surface_energy_J_per_m2": null, "ionisation_energy_eV": null, "electron_affinity_eV": null}, "ground_state": {"method": "r²SCAN", "program": "dft", "energy_above_hull_meV_per_atom": 0, "magnetic_order": "none"}, "notes_on_the_results": {"notes": ["As cut, the slab seems to have an electric field inside, from a polar cut or from charge that passes between its sides, and it wasn't relaxed. Another termination of this face needn't have one. Such a field tilts a slab's levels, and makes its energy depend on its thickness. So its figures are unreliable, and none is given as a value.", "The remaining notes are on the crystal's structure and ground state.", "Spin–orbit coupling takes the ground state's density of states at the Fermi level from 0.00 to 0.03 per eV per atom."], "on_the_method": {"known_error": "None applies, since it gives no value."}}, "run_times": {"this_property": ["The learned potential PET-OMat, first guess at the structure, which DFT may not use (3 atoms): 7 s on 4 vCPUs (AMD EPYC).", "The learned potential PET-OMat, screening and relaxations of candidate slabs, 4 runs (at most 128 atoms): from 31 s (1 face) to 2.4 min (8 faces) on 16 vCPUs (AMD EPYC), summing to 4.3 min.", "r²SCAN single point, 13 runs: from 14 s (3 atoms, 324 k-points) to 2.2 min (3 atoms, 3,024 k-points) on 4 vCPUs (Intel Xeon), summing to 12 min.", "r²SCAN single point, 14 runs: from 23 s (18 atoms, 144 k-points, cell with vacuum) to 8.5 min (66 atoms, 42 k-points, cell with vacuum) on 16 vCPUs (Intel Xeon), summing to 37 min.", "r²SCAN relaxation in a fixed cell, 8 runs (cell with vacuum): from 19 s (42 atoms, 16 k-points, 2 steps) to 5.1 min (48 atoms, 20 k-points, 4 steps) on 16 vCPUs, summing to 15 min.", "r²SCAN single point with band energies (42 atoms, 25 k-points, bands at 16 k-points, cell with vacuum): 62 s on 16 vCPUs (Intel Xeon).", "r²SCAN single point with band energies (3 atoms, 6×6×6 k-mesh, bands at 1 k-point): 6 s on 4 vCPUs (Intel Xeon).", "HSE06 single point, 4 runs: from 9 s (3 atoms, 6×6×6 k-mesh) to 14 min (48 atoms, 9 k-points, cell with vacuum) on 16 vCPUs, summing to 18 min.", "Together these used 21 vCPU-hours.", "These runs were for 6 cuts of its faces together."]}}